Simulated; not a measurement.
{"formula": "Co3Al2Si3O12", "space_group": "Ia-3d", "property": "the elastic constants, and the bulk, shear and Young's moduli", "method": {"name": "small strains, starting from the crystal as relaxed in PBE+U (U = 3.32 eV on Co)", "program": "our DFT code", "run_in": "PBE+U", "as_run": ["Our DFT code strained the relaxed crystal, in PBE+U."], "in_general": "The cell is strained slightly along each independent direction, its atoms are relaxed, and the elastic constants are read from the stresses, in the ground state's own method and magnetic order. The moduli are Hill's means for a dense polycrystal at 0 K. They say how a perfect crystal gives at first, and nothing of when it yields or breaks. Our DFT code, VASP or ABINIT gives the forces and stresses, and our own scripts fit the constants to them. Outside our DFT code they also relax the atoms, and they correct VASP's stress for its cutoff."}, "notes": ["Our DFT code strained the relaxed crystal, in PBE+U."], "structure": {"cell": {"a": 11.585}, "sites": [["Co", "24c", 0.125, 0, 0.25], ["Al", "16a", 0, 0, 0], ["Si", "24d", 0.375, 0, 0.25], ["O", "96h", 0.0337, 0.0508, 0.6529]], "relaxed_in": "PBE+U (U = 3.32 eV on Co)", "starting_structure": "a measured one from the Crystallography Open Database"}, "values": {"bulk_modulus_in_GPa": 162, "shear_modulus_in_GPa": 80, "Young's_modulus_in_GPa": 206}, "notes_on_the_results": {"notes": ["Elastic constants in GPa (atoms relaxed under strains of about 1%): C₁₁ = 274, C₁₂ = 107, C₄₄ = 77.6.", "A polycrystal, by Hill's mean: bulk modulus 162 GPa, shear modulus 80.0 GPa, Young's modulus 206 GPa, Poisson's ratio 0.29."]}, "run_times": {"this_calculation": ["Our DFT code, PBE+U relaxation in a fixed cell for the elastic constants, 3 runs (80 atoms, 3×3×3 k-mesh, spin-polarised): from 73 s (2 steps) to 3.9 min (6 steps) on 16 vCPUs, summing to 7.8 min."]}}